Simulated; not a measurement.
{"material": "anatase TiO₂ with 1 Zn for Ti and 2 Ta for Ti in 8 formula units, in the lowest arrangement found, stress-free", "wanted": "its permittivity, soft modes and gap, as a capacitor's dielectric", "series": ["anatase TiO₂ with 1 M for Ti and 2 Ta for Ti in 8 formula units, in the lowest arrangement found, stress-free: M changes", "anatase TiO₂ with 1 Zn for Ti in 8 formula units, made neutral, in the lowest arrangement found, stress-free: what makes it neutral changes", "anatase TiO₂ with 1 Zn for Ti and 2 M for Ti in 8 formula units, in the lowest arrangement found, stress-free: M changes", "anatase TiO₂ with n times 1 Zn for Ti and 2 Ta for Ti, in the lowest arrangement found, stress-free: the share changes"], "method": "Plane-wave PAW DFT in VASP 6.6.1 (a patched build, r10), at 0 K and without spin, in a neutral periodic cell, Ti₅ZnTa₂O₁₆. It has a cutoff of 600 eV, mostly the GW potentials, a correction for Pulay stress, and 8 k-points, moved a quarter of a step off Γ. The learned potential PET-MAD relaxed all 6 distinct arrangements of the added and missing atoms. It then searched for distortions from 190 shaken starts, and PBEsol relaxed its lowest 3 minima and went on from the lowest. The arrangements had two searches, of which the second and longer favoured symmetric ones, and replaced the first only if PBEsol put it 3 meV per formula unit lower. As the cell repeats, its added Ta and Zn atoms form endless sheets of sites under 4 Å apart. Each functional relaxed the atoms and the lattice itself, and went on downhill wherever a vibration at Γ was unstable, alone or with a strain, whose stiffness was taken from the learned potential. So only distortions with this cell's period were tried. Force constants are by central differences: along all 69 directions in PBEsol, and along the soft and polar ones (18 in r²SCAN+rVV10 and 17 in the LDA) in the others, with PBEsol's between the rest. Optical permittivities and Born charges are by perturbation theory, which VASP doesn't have for meta-GGAs. So each permittivity that is labelled r²SCAN+rVV10 has that functional's structure and forces, but PBEsol's optical part and Born charges on that structure. For fields of 1 MV/cm, the atoms are relaxed at fixed strain under the field's forces on their zero-field Born charges, with the symmetry that the field leaves. Gaps are on a finer mesh through Γ. A hybrid's is for the r²SCAN+rVV10 structure, as PBEsol's gap there plus the hybrid's change from it on a coarse mesh. The dielectric-dependent hybrid is PBE0 with its share of exact exchange set to 1 over PBEsol's mean optical permittivity there. In r²SCAN+rVV10 the force on an atom of Zn has a numerical ripple as it crosses the real-space grid. That was measured by sliding the whole crystal rigidly, at one k-point, and taken off the force constants, though some of it remains in the structure and in the values in a field. ", "definitions": "Permittivities are relative and at fixed strain, for one domain with classical ions at 0 K, and have no part from moving walls, hopping defects or carriers. a, b and c are the conventional axes of the ideal anatase structure, as this cell deforms them. Where it shears them, values along a, b and c are along the three perpendicular directions that lie nearest to them. A mean is a third of the trace. A numerical range is for every force constant being 0.1 eV/Å² stiffer or softer, and a permittivity is given as over a value where a direction that carries a dipole is too flat to resolve. The permittivity between two fields is the change in electric displacement over the change in field, each applied to the relaxed cell. An axis's soft mode is the lowest transverse vibration that gives at least a tenth of the ions' permittivity along it, or else the one that gives most. Where several give about a tenth, a slight change in the forces can change which that is. A negative frequency is an imaginary one. A polar distortion is one that allows a polarisation which the ions on their ideal sites wouldn't, and may be only a dopant's off-centring. Shifts are from the nearest ideal sites, less the anions' mean shift. Their polarisation has no part from the electrons, and includes that of the atoms that move around a dopant or vacancy, which isn't ferroelectricity. Space groups hold within 0.012 Å, and coordinations are Hoppe's effective ones. A cell's framework is the bonds of the cations on Ti's sites, up to 1.3 times each one's mean length. The cell counts as its phase while it keeps most of the ideal framework's bonds, gains few others, and keeps roughly its shape, so it may be tilted, distorted, or rebuilt around a dopant.", "known_errors": ["Against measurements, where the first method is judged by marks that were set beforehand. In these checks alone, a cell with any polar distortion counts as having a 1/ε of 0, since none of the measured crystals is ferroelectric.", "1/ε of rutile, anatase, SnO₂ and GeO₂ at room temperature, in r²SCAN+rVV10, PBEsol and the LDA: 7 values are off by a mean 27%, 31% and 21%, or with signs −23%, −31% and −19% (mark 20%). That misses.", "1/ε of rutile, titanates and BaZrO₃ under 50 K, in r²SCAN+rVV10, PBEsol and the LDA: 6 values are off by a mean 32%, 49% and 31%, or with signs −27%, −49% and −2.7% (mark 20%). That misses.", "1/ε between undoped oxides or their axes, in r²SCAN+rVV10, PBEsol and the LDA: 20 changes are off by 23%, 24% and 26% of their mean size (mark 50%); the sign is right in 20, 20 and 20 of 20 (mark 80%). That passes. Scored again afterwards, with each polar cell's own permittivity: 20 changes are off by 24%, 26% and 26% of their mean size; the sign is right in 20, 19 and 20 of 20.", "1/ε with doping or alloying, in rutile, perovskites and MgO, where Al in rutile has only a sign, in r²SCAN+rVV10, PBEsol and the LDA: 7 changes are off by 132%, 122% and 136% of their mean size (mark 50%); the sign is right in 8, 5 and 7 of 10 (mark 80%). That misses. Scored again afterwards, with each polar cell's own permittivity: 7 changes are off by 62%, 72% and 63% of their mean size; the sign is right in 8, 6 and 7 of 10.", "SrTiO₃'s permittivity between ±1 MV/cm at room temperature, from a fit that is probably extrapolated, and which of two directions in rutile a field lowers more, in r²SCAN+rVV10, PBEsol and the LDA: 1 value is off by 39%, 54% and 17%, or with signs 39%, 54% and 17% (mark 30%); the sign is right in 1, 1 and 1 of 1 (mark 100%). That misses.", "Undoped oxides' soft modes at room temperature, in r²SCAN+rVV10, PBEsol and the LDA: 11 values are off by a mean 17%, 27% and 15%, or with signs −14%, −27% and −9% (mark 15%). That misses.", "Undoped oxides' lattice constants at room temperature, in r²SCAN+rVV10, PBEsol and the LDA: 12 values are off by a mean 0.2%, 0.3% and 1.2%, or with signs −0.2%, −0.3% and −1.2% (mark 0.5%). That passes.", "Undoped oxides' optical permittivity, which for the first method is PBEsol's on its structure, in r²SCAN+rVV10, PBEsol and the LDA: 7 values are off by a mean 15%, 16% and 15%, or with signs 15%, 16% and 15% (mark 10%). That misses.", "Undoped oxides' gaps, mostly optical ones, in HSE06, the dielectric-dependent hybrid, r²SCAN+rVV10, PBEsol and the LDA: 18 values are off by a mean 8%, 6%, 29%, 42% and 40%, or with signs −2.6%, 3.0%, −29%, −42% and −40% (mark 10%); 11 changes are off by 38%, 20%, 38%, 48% and 43% of their mean size (mark 50%); the sign is right in 10, 11, 10, 9 and 10 of 11 (mark 80%). That passes.", "A ferroelectric cell's permittivity is that of one frozen domain. So a dopant or strain that makes it more polar can lower it here, and yet raise it at room temperature, by bringing the Curie point nearer. No such permittivity has a check against measurements.", "A finer k-mesh moved a soft mode's force constant by up to 0.1 eV/Å² in rutile, anatase and SrTiO₃, which is about 3% of a permittivity of 100, and 30% of one of 1,000. Equivalent axes can differ by as much. Four cases were repeated whole on finer meshes, which moved their gaps by under 1%.", "In the first 63 repeats in Quantum ESPRESSO, with other potentials, PBEsol's 1/ε differed by a median 3%. Soft crystals differed more: KTaO₃'s permittivity was about 330 here and 2,500 there, and BaO's 109 and 75.", "A doped cell is one arrangement, and not an average over them. So the arrangement, and the cell's shape, can decide the sign of a change, and of a trend with the share.", "The learned potential slightly favours polar forms. Of the first 135 cells that were searched again from another seed, two ended lower, by 1 and 4 meV per formula unit. "], "doubts": ["Some of these results are doubtful; see the notes after them."], "static_permittivity_along_a_b_c": {"r²SCAN+rVV10": [64.3, 74.5, 22.3], "PBEsol": [76.3, 103, 23.5], "LDA": [51.9, 57.7, 22.2]}, "mean_static_permittivity": {"r²SCAN+rVV10": 53.7, "PBEsol": 67.6, "LDA": 44.0}, "optical_permittivity_along_a_b_c": {"PBEsol on the r²SCAN+rVV10 structure": [6.14, 6.19, 5.57], "PBEsol": [6.13, 6.19, 5.57], "LDA": [6.17, 6.22, 5.58]}, "along b (the most polarisable axis in PBEsol)": {"static_permittivity's_numerical_range": {"r²SCAN+rVV10": [70.4, 79.9], "PBEsol": [93.4, 117], "LDA": [55.7, 60.3]}, "permittivity_between_fields_of_±1_MV_per_cm": {"r²SCAN+rVV10": 64.4, "PBEsol": 73.7, "LDA": 54.9}, "polarisation_gained_in_each_field_uC_per_cm2": {"r²SCAN+rVV10": [5.62, 5.62], "PBEsol": [6.44, 6.44], "LDA": [4.77, 4.77]}, "energy_stored_in_each_field_J_per_cm3": {"r²SCAN+rVV10": [2.61, 2.61], "PBEsol": [2.79, 2.79], "LDA": [2.32, 2.32]}}, "soft_mode_along_a_b_c_per_cm": {"r²SCAN+rVV10": [122, 54, 294], "PBEsol": [48, 50, 282], "LDA": [137, 98, 286]}, "its_share_of_the_ions'_permittivity": {"r²SCAN+rVV10": [0.2, 0.14, 0.19], "PBEsol": [0.13, 0.3, 0.17], "LDA": [0.19, 0.28, 0.15]}, "the_cell's_lowest_and_highest_optical_vibration_per_cm": {"PBEsol": [48, 881]}, "gap_eV": {"r²SCAN+rVV10": 2.48, "PBEsol": 2.09, "LDA": 2.03, "HSE06": 3.64, "dielectric-dependent hybrid": 3.64}, "dielectric-dependent_hybrid's_share_of_exact_exchange": 0.168, "space_group": {"r²SCAN+rVV10": "Cm, whose arrangement is itself polar", "PBEsol": "Cm, whose arrangement is itself polar", "LDA": "Cm, whose arrangement is itself polar"}, "a_b_c_A": {"r²SCAN+rVV10": [3.808, 3.797, 9.811], "PBEsol": [3.804, 3.789, 9.865], "LDA": [3.774, 3.76, 9.784]}, "angles_deg": {"r²SCAN+rVV10": [90.0, 90.1, 90.0], "PBEsol": [90.0, 90.1, 90.0], "LDA": [90.0, 90.2, 90.0]}, "volume_per_formula_unit_A3": {"r²SCAN+rVV10": 35.47, "PBEsol": 35.55, "LDA": 34.71}, "mean_polar_shift_of_Ti_along_a_b_c_A": {"r²SCAN+rVV10": [0.015, 0.0, 0.023], "PBEsol": [0.014, 0.0, 0.023], "LDA": [0.014, 0.0, 0.023]}, "polarisation_of_the_ions'_shifts_by_formal_charges_uC_per_cm2": {"r²SCAN+rVV10": 2.1, "PBEsol": 2.2, "LDA": 2.1}, "what_explains_them_in_r²SCAN+rVV10": {"by_element": {"Ta": {"mean_bond_A": 1.972, "shortest_bond_A": 1.91, "coordination": 5.8, "largest_shift_A": 0.07, "mean_PBEsol_born_charge_along_a_b_c_e": [6.71, 6.61, 6.59]}, "Ti": {"mean_bond_A": 1.947, "shortest_bond_A": 1.858, "coordination": 5.9, "largest_shift_A": 0.08, "mean_PBEsol_born_charge_along_a_b_c_e": [6.58, 6.65, 5.34]}, "Zn": {"mean_bond_A": 2.045, "shortest_bond_A": 1.983, "coordination": 5.5, "largest_shift_A": 0.06, "mean_PBEsol_born_charge_along_a_b_c_e": [2.62, 2.63, 2.81]}, "O": {"largest_shift_A": 0.21, "mean_PBEsol_born_charge_along_a_b_c_e": [-3.06, -3.07, -2.67]}}, "framework's_bonds": {"ideal": 48, "lost": 0, "new": 0}, "valence_edge": {"over_the_mean_potential_at_the_oxygen_cores_eV": 122.4, "elements'_shares": {"O": 0.88, "Zn": 0.08}}, "conduction_edge": {"over_the_mean_potential_at_the_oxygen_cores_eV": 124.88, "elements'_shares": {"Ti": 0.91, "Ta": 0.07}}}, "changes": {"from": "anatase TiO₂, stress-free", "1000 over the mean static permittivity": {"r²SCAN+rVV10": -2.4, "PBEsol": -4.5, "LDA": 0.4, "methods_agree_on_the_sign": "too close to tell"}, "the permittivity between fields of ±1 MV/cm along the most polarisable axis": {"r²SCAN+rVV10": 7.1, "PBEsol": 11.1, "LDA": 1.8, "methods_agree_on_the_sign": "yes"}, "the gap, in eV": {"r²SCAN+rVV10": -0.07, "PBEsol": -0.05, "LDA": -0.08, "HSE06": -0.05, "dielectric-dependent hybrid": 0.14, "methods_agree_on_the_sign": "no"}}, "r²SCAN+rVV10_structure": {"cell_A": [[3.808, 3.797, -0.005], [3.808, -3.797, -0.005], [0.013, 0.0, -9.811]], "fractional_positions": {"Ta": "0.9934 0.4934 0.4948; 0.2512 0.7512 0.7559", "Ti": "0.5020 0.0020 0.4963; 0.2561 0.2475 0.2425; 0.9948 0.0096 0.0042; 0.7475 0.7561 0.2425; 0.5096 0.4948 0.0042", "Zn": "0.7449 0.2449 0.7553", "O": "0.0021 0.5021 0.2891; 0.0038 0.5038 0.6984; 0.0013 0.9953 0.8051; 0.5004 0.0004 0.2895; 0.2534 0.2505 0.0470; 0.2503 0.2463 0.4517; 0.4928 0.9928 0.6951; 0.0024 0.0002 0.2094; 0.2492 0.7492 0.5381; 0.2531 0.7531 0.9622; 0.4953 0.5013 0.8051; 0.7459 0.2459 0.5261; 0.7505 0.7534 0.0470; 0.7463 0.7503 0.4517; 0.7536 0.2536 0.9793; 0.5002 0.5024 0.2094"}}, "notes_on_the_results": {"doubts": ["In PBEsol the cell is polar, so its permittivity may be a frozen ferroelectric's, and far from that at room temperature."]}, "run_times": ["a search with the learned potential PET-MAD (24 atoms): 110 s on 16 vCPUs (AMD EPYC).", "a search with the learned potential PET-MAD (24 atoms): 182 s on 32 vCPUs (AMD EPYC).", "PBEsol relaxation in VASP, 4 runs (24 atoms): 140 to 226 s each on 16 vCPUs (AMD EPYC, Intel Xeon).", "PBEsol forces on displaced atoms in VASP, 4 runs (24 atoms): 1,011 to 1,634 s each on 16 vCPUs (AMD EPYC, Intel Xeon).", "r²SCAN+rVV10 relaxation in VASP (24 atoms): 936 s on 16 vCPUs (Intel Xeon).", "PBEsol permittivity and Born charges by perturbation theory in VASP, 2 runs (24 atoms): 683 to 759 s each on 16 vCPUs (AMD EPYC).", "r²SCAN+rVV10 forces on displaced atoms in VASP, 4 runs (24 atoms): 680 to 1,149 s each on 16 vCPUs (AMD EPYC).", "r²SCAN+rVV10 forces on a crystal that slides across the grid in VASP (24 atoms): 870 s on 16 vCPUs (AMD EPYC).", "r²SCAN+rVV10 relaxation under constant forces in VASP, 2 runs (24 atoms): 570 to 1,364 s each on 16 vCPUs (AMD EPYC, Intel Xeon).", "r²SCAN+rVV10 levels on a fine mesh in VASP (24 atoms): 1,016 s on 16 vCPUs (AMD EPYC).", "PBEsol relaxation under constant forces in VASP (24 atoms): 265 s on 16 vCPUs (AMD EPYC).", "PBEsol levels on a fine mesh in VASP, 2 runs (24 atoms): 330 to 609 s each on 16 vCPUs (AMD EPYC).", "LDA relaxation in VASP (24 atoms): 194 s on 16 vCPUs (Intel Xeon).", "LDA forces on displaced atoms in VASP, 2 runs (24 atoms): 140 to 912 s each on 16 vCPUs (AMD EPYC).", "LDA permittivity and Born charges by perturbation theory in VASP (24 atoms): 553 s on 16 vCPUs (Intel Xeon).", "LDA relaxation under constant forces in VASP (24 atoms): 294 s on 16 vCPUs (AMD EPYC).", "LDA levels on a fine mesh in VASP (24 atoms): 329 s on 16 vCPUs (AMD EPYC).", "HSE06 single point in VASP (24 atoms): 1,998 s on 32 vCPUs (Intel Xeon).", "dielectric-dependent hybrid single point in VASP (24 atoms): 1,021 s on 32 vCPUs (Intel Xeon)."]}